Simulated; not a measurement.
{"formula": "Sr2AgF6", "space_group": "P-1", "property": "refractive index and optical absorption", "method": {"name": "r²SCAN by independent particles, moved to HSE06's gap, without excitons, local fields, phonons or spin–orbit coupling", "program": "dft", "known_error": "We have no test on magnets, and in our tests on 54 other crystals with direct gaps over 1.2 eV, it missed the refractive index measured below the gap by 3% on average."}, "notes": ["The onsets share the error of HSE06's gap. We have no test on such magnets, and in our tests on 44 magnetic insulators of 3d metals HSE06 missed the measured gap by 0.7 eV on average.", "The remaining notes are on the crystal's structure and ground state.", "r²SCAN can choose the wrong magnetic order, or give one to a crystal that really has none."], "caution": "Some of these results are doubtful; see the notes after them.", "structure": {"cell": {"a": 4.114, "b": 5.662, "c": 6.735, "alpha": 108.13, "beta": 106.88, "gamma": 95.03}, "sites": [["Ag", "1a", 0, 0, 0], ["Sr", "2i", 0.3312, 0.3316, 0.6682], ["F", "2i", 0.149, 0.4516, 0.3388], ["F", "2i", 0.1936, 0.9481, 0.3156], ["F", "2i", 0.4368, 0.245, 0.0194]], "relaxed_in": "r²SCAN", "starting_structure": "a calculated one from the Alexandria database"}, "values": {"refractive_index_at_long_wavelengths": 1.56, "electronic_permittivity": 2.45, "refractive_index_at_589_nm": 1.59, "refractive_index_at_589_nm_by_polarisation": {"at 42° from b": 1.49, "at 54° from c": 1.61, "at 43° from c": 1.67}, "birefringence_at_long_wavelengths": 0.148, "birefringence_at_589_nm": 0.178, "abbe_number": 23, "onset_of_direct_absorption_at_1_per_μm_eV": 3.15, "onset_above_band_gap_eV": 0.09, "onset_of_direct_absorption_at_10_per_μm_eV": 4.9, "direct_absorption_at_589_nm_per_μm": 0, "efficiency_of_an_ideal_solar_cell_0.5_μm_thick_by_direct_absorption_percent": 2.0}, "ground_state": {"method": "r²SCAN", "program": "dft", "energy_above_hull_meV_per_atom": 47, "magnetic_order": "antiferromagnetic"}, "notes_on_the_results": {"notes": ["Every transition is moved up by 1.74 eV, which makes the least direct gap 3.15 eV, as in HSE06. The band gap in HSE06 is 3.05 eV, and without phonons nothing is absorbed between the two.", "The transition across r²SCAN's least direct gap is weak: its Kane energy 2|p|²/m is 0.02 eV, as a mean over polarisations. No transition at that point up to 3.0 eV higher has a mean Kane energy of 1 eV.", "Some polarisation reaches 1 per μm at 3.15 eV, and each has done so by 3.26 eV. But they don't all reach it at once until 4.22 eV.", "Up to 10 eV, the mean ε₂, smoothed by 0.1 eV, has peaks of 0.23 at 3.2 eV, 1.3 at 5.3 eV and 1.7 at 6.1 eV.", "The mean indices, the absorption, its onsets and the efficiency are from n and k averaged over the three principal polarisations, whose permittivities are the eigenvalues of the complex tensor. The electronic permittivity is the mean of those eigenvalues in the static limit, and so needn't be the mean index squared.", "Sunlight (AM1.5G) offers 1.6 mA/cm² above the band gap of 3.05 eV, of which a film 500 nm thick on a mirror, with no reflection at its front, absorbs 0.8 by direct transitions. With only the radiative loss of a perfect absorber with that gap, a film's efficiency would be 2.0%. That is as uncertain as the absorption near the edge.", "The shift exceeds the gap that it corrects, so the strength of the absorption near the edge is uncertain. Where that absorption is strong, the index is uncertain too, even at long wavelengths. In a magnet one shift for all transitions is crude, and those within an ion's own shell, which colour many such crystals, are missing.", "The remaining notes are on the crystal's structure and ground state.", "The crystal's relaxation began in space group Immm with 9 atoms in the primitive cell, and didn't keep that symmetry.", "Another structure of this formula, one built by analogy with a form of Sr₂CuF₆, in space group Cmce, lies 44 meV per atom below the crystal.", "Without a U, the gap in r²SCAN of a compound with moments on an open d shell can be several times too narrow."]}, "run_times": {"this_property": ["HSE06 single point with band energies (18 atoms, 30 k-points, bands at 8 k-points, spin-polarised): 94 s on 16 vCPUs (Intel Xeon).", "PBEsol+U single point (18 atoms, 12 k-points, spin-polarised): 8 s on 4 vCPUs (Intel Xeon).", "PBEsol+U single point (18 atoms, 12 k-points, spin-polarised): 11 s on 16 vCPUs (Intel Xeon).", "PBEsol+U search for the lowest filling of the orbitals (18 atoms, 12 k-points, spin-polarised, light settings): 27 s on 4 vCPUs (Intel Xeon).", "HSE06 single point with band energies (18 atoms, 30 k-points, bands at 8 k-points, spin-polarised): 13 min on 16 vCPUs (Intel Xeon).", "r²SCAN single point with independent-particle optics, 2 runs (18 atoms, 192 k-points, spin-polarised): 4.5 min (1 k-point for the optics, 44 empty bands) and 68 min (79 empty bands, k·p interpolation between the k-points) on 4 vCPUs (Intel Xeon).", "Together these used 8.9 vCPU-hours."]}}